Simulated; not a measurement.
{"formula": "La2Ir3Pd2B4", "space_group": "Fmmm", "property": "Bader charges", "method": {"name": "r²SCAN, with Bader's analysis of the density", "program": "our DFT code", "known_error": "In our tests on over 100 crystals, our DFT code's and VASP's mean charges of an element differed by 0.01 e in the median, and by about 0.3 e at most, in perchlorates, where our DFT code's match a calculation with all the electrons."}, "notes": ["A Bader charge is not an oxidation state: in a salt it's usually smaller, and in an alloy it also counts how the atoms share the space.", "Our own script averages the atoms' charges, and gives any maximum of the density on a bond between two like atoms of a non-metal or metalloid to those atoms.", "Electrons between the atoms, as in an electride, count as an atom's unless the density has a maximum there.", "The values leave out spin–orbit coupling."], "structure": {"cell": {"a": 5.462, "b": 10.527, "c": 11.259}, "sites": [["La", "8i", 0, 0, 0.3531], ["Ir", "4a", 0, 0, 0], ["Ir", "8f", 0.25, 0.25, 0.25], ["Pd", "8e", 0.25, 0.25, 0], ["B", "16m", 0, 0.1541, 0.1362]], "relaxed_in": "r²SCAN", "starting_structure": "a calculated one from the Open Quantum Materials Database"}, "values": {"mean_charges_e": {"La": 1.55, "Ir": -0.84, "Pd": -0.2, "B": -0.05}, "mean_basin_volumes_Å3": {"La": 19.8, "Ir": 18.9, "Pd": 15.9, "B": 8.4}}, "ground_state": {"method": "r²SCAN", "program": "our DFT code", "energy_above_hull_meV_per_atom": 99, "magnetic_order": "none"}, "run_times": {"this_property": ["Our DFT code, r²SCAN single point with Bader charges (11 atoms, 640 k-points): 12 s on 16 vCPUs (AMD EPYC)."]}}